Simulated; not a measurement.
{"formula": "LiCu2AsSe4", "space_group": "I-42m", "property": "Bader charges", "method": {"name": "r²SCAN, with Bader's analysis of the density", "program": "our DFT code", "known_error": "In our tests on over 100 crystals, our DFT code's and VASP's mean charges of an element differed by 0.01 e in the median, and by about 0.3 e at most, in perchlorates, where our DFT code's match a calculation with all the electrons."}, "notes": ["A Bader charge is not an oxidation state: in a salt it's usually smaller, and in an alloy it also counts how the atoms share the space.", "Our own script averages the atoms' charges, and gives any maximum of the density on a bond between two like atoms of a non-metal or metalloid to those atoms.", "The remaining notes are on the crystal's structure and ground state.", "r²SCAN puts Cu's and Ag's filled d levels too high, so such a compound's gap is typically 0.6 to 1.1 eV too narrow, and can close."], "structure": {"cell": {"a": 5.751, "c": 10.728}, "sites": [["Li", "2a", 0, 0, 0], ["Cu", "4d", 0, 0.5, 0.25], ["As", "2b", 0, 0, 0.5], ["Se", "8i", 0.2364, 0.2364, 0.3672]], "relaxed_in": "r²SCAN", "starting_structure": "a calculated one from the Alexandria database"}, "values": {"mean_charges_e": {"Li": 0.88, "Cu": 0.44, "As": 0.61, "Se": -0.59}, "mean_basin_volumes_Å3": {"Li": 3.9, "Cu": 15.3, "As": 19.0, "Se": 31.0}}, "ground_state": {"method": "r²SCAN", "program": "our DFT code", "energy_above_hull_meV_per_atom": 11, "magnetic_order": "none"}, "run_times": {"this_property": ["Our DFT code, r²SCAN single point with Bader charges (8 atoms, 245 k-points): 20 s on 4 vCPUs (Intel Xeon)."]}}